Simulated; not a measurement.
{"formula": "Mn3In2Cl8", "space_group": "C2/m", "property": "lattice thermal conductivity", "of": {"temperature_K": 600}, "method": {"name": "the phonons' Boltzmann equation with three-phonon, four-phonon and isotope scattering but none by spins, and wave-like tunnelling between branches, on forces from r²SCAN+U+rVV10", "program": "The DFT code, phono3py 4.13 and FourPhonon 1.3, with our own scripts for the force constants", "known_error": "In our tests near 300 K, some in PBEsol, crystals that were too anharmonic for this method or had imaginary modes came out at 0.3 to 4 times the measured value."}, "notes": ["The crystal is taken as perfectly ordered, and any mixing of its elements on one kind of site, as in a solid solution, would usually lower the conductivity, and greatly if their masses differ widely.", "An element's sites are numbered in the order in which the structure lists them.", "Wavevectors q are in the reciprocal axes of the conventional cell.", "The remaining notes are on the crystal's structure and ground state.", "In our tests on five chlorides and bromides, the gap in r²SCAN with a U was up to 1.5 eV too narrow.", "r²SCAN+U+rVV10 can choose the wrong magnetic order, or give one to a crystal that really has none."], "caution": "Some of these results are doubtful; see the notes after them.", "structure": {"cell": {"a": 15.397, "b": 7.456, "c": 6.481, "beta": 107.14}, "sites": [["Mn", "2a", 0, 0, 0], ["Mn", "4h", 0, 0.2587, 0.5], ["In", "4i", 0.2745, 0, 0.8404], ["Cl", "4i", 0.0953, 0, 0.3982], ["Cl", "4i", 0.3955, 0, 0.5558], ["Cl", "8j", 0.0935, 0.2376, 0.8908]], "relaxed_in": "r²SCAN+U+rVV10 (U = 1.7 eV on Mn)", "starting_structure": "a calculated one from the Alexandria database"}, "values": {"conductivity_W_per_m_K": null}, "ground_state": {"method": "r²SCAN+U+rVV10", "program": "dft", "energy_above_hull_meV_per_atom": 38, "magnetic_order": "antiferromagnetic"}, "notes_on_the_results": {"notes": ["The conductivity isn't settled, since in displacements as large as thermal motion's at 600 K the cubic forces are 38.5% of the harmonic ones, and we trust force constants of the lattice at rest only up to 30%. The fitted force constants give no imaginary phonon.", "Its phonons' widths are on average 19.9% of their frequencies, counting none as over 100%, where we trust this perturbation theory only up to 8%. The solution itself came to 0.43 W/(m K), as a mean over directions. That and the figures below may be far off, and count as no values. In our tests, crystals that were too anharmonic mostly came out at 0.4 to 0.9 times their measured conductivities, but CuI at 4 times. The force constants were fitted to the forces in 54 randomly displaced supercells, with Born charges found by perturbation theory with PBEsol+U, on the crystal as relaxed in that, with a U of 3.9 eV on Mn.", "By direction, the solution came to 0.33 W/(m K) along a, 0.46 along b and 0.50 along c, and its principal values are 0.32, 0.46 and 0.50. The lowest lies 1° from the normal to b and c.", "The forces are those of the antiferromagnetic state that was calculated, at 0 K. Its spins then have less symmetry than the crystal, so the fit averages the force constants over their domains, and misses the harmonic forces by 0.6%. Heat that the spins carry is left out, and so is their scattering of phonons. That scattering would lower the lattice's part, above all where the spins are disordered. In our test at 300 K, MnF₂, MnO and MnTe, and NiO and Fe₂O₃ with a U, came out at 0.7 to 1.4 times their measured conductivities, but Cr₂O₃ at 3.4 times.", "The heat capacity is 1.50 MJ/(m³ K). In displacements as large as classical thermal motion's, the cubic forces are 38% of the harmonic ones. The strongest bonds set that figure, which says little of a loosely held atom. Over all the modes, most of which carry little heat, the phonons' widths are on average 19.9% of their frequencies. Four-phonon collisions make 25% of the scattering of those that carry the heat.", "Half of the heat is carried by phonons below 26 cm⁻¹, and nine tenths below 148, in a spectrum that reaches 283. Half is carried by free paths of over 2.1 nm, in modes that hold 1.1% of the heat capacity. Half is carried by phonons that are faster than 1.4 km/s, and half by those that live longer than 1.6 ps. These medians follow whichever modes still carry the heat, so more scattering can raise them.", "By frequency, in steps of 20 cm⁻¹ from zero, the shares of the heat are 34, 32, 7, 6, 5, 3, 2, 2, 2 and 2%, with 4% above 200. By branch, counted from the lowest at each wavevector, the first 6 carry 21, 26, 19, 2, 1 and 2%, and the other 33 together 29%.", "These are the 8 modes with the largest shares of the heat on this mesh of 810 wavevectors, each with its number of equivalent wavevectors, its frequency, speed and lifetime, and their joint share: branch 3 at q = (0, 1/9, 0), ×2, 17 cm⁻¹, 3.1 km/s, 8.3 ps, 3.1%; branch 3 at q = (0, 0, 1/9), ×2, 20 cm⁻¹, 3.2 km/s, 4.9 ps, 2.2%; branch 2 at q = (0, 1/9, 0), ×2, 8 cm⁻¹, 1.7 km/s, 18 ps, 1.9%; branch 3 at q = (0, 1/9, 1/9), ×4, 25 cm⁻¹, 2.9 km/s, 3.2 ps, 1.9%; branch 2 at q = (1/5, 0, 0), ×2, 7 cm⁻¹, 1.8 km/s, 16 ps, 1.7%; branch 3 at q = (1/5, 1/9, −1/9), ×4, 25 cm⁻¹, 2.9 km/s, 3.0 ps, 1.7%; branch 1 at q = (1/5, 0, −1/9), ×2, 8 cm⁻¹, 1.6 km/s, 14 ps, 1.6%; branch 3 at q = (1/5, 1/9, 0), ×4, 18 cm⁻¹, 2.8 km/s, 3.1 ps, 1.6%. The modes nearest Γ also stand for the longer waves that the mesh misses, so their shares, and those of the lowest frequencies, depend on the mesh. The four-phonon rates are sampled at random, so the lifetime and share of a mode that is scattered mostly that way can be far off.", "It would be 12% higher without four-phonon scattering, the same with one isotope of each element, and the same by relaxation times, which treat every collision as resisting the flow. Tunnelling between modes gives 68% of it, or 0.29 W/(m K), which is left out of the shares of the heat above. Our own correction for the longest sound waves, which phono3py's mesh samples poorly, gives 4% of the conductivity. In grains of 100 nm, whose walls scatter every phonon, it is 0.42 W/(m K), or 98% as much. That includes 0.29 W/(m K) of tunnelling, which was calculated again with the walls' scattering added to the modes' widths. Of the heat in those grains, tunnelling aside, half is carried below 28 cm⁻¹ and nine tenths below 153, and the lowest three branches carry 63%. With tunnelling, the conductivity within such a grain is 0.33 W/(m K) along a, 0.45 along b and 0.48 along c. Tunnelling isn't calculated again for the mean values without four-phonon scattering and with one isotope of each element, but is held at 0.29 W/(m K).", "By the fitted force constants, the lowest optical mode at Γ is 35 cm⁻¹, with 60% of its kinetic energy on In and 30% on Cl (27% on Cl3); and the lowest mode of the waves that double the cell, at q = (1, 0, 1/2), is 20 cm⁻¹, with 55% of its kinetic energy on In, 33% on Cl (20% on Cl3) and 12% on Mn (12% on Mn1). Under 40 cm⁻¹ the fit can be off by tens of cm⁻¹, and can hide a weak instability. A mode can be low because its atoms are heavy, so these shares needn't show which atom is held most loosely.", "At 600 K its phonons are strongly damped. Heat then also shifts their frequencies, which is left out, and can change the value by a third or more.", "A separate calculation of its harmonic spectrum, by frozen waves, found no imaginary mode at its own wavevectors."]}, "run_times": {"this_property": ["Drawing of randomly displaced supercells: 2 s on 4 vCPUs (Intel Xeon).", "r²SCAN+U+rVV10 single point, 58 runs (spin-polarised): from 9 s (78 atoms, 1 k-point) to 3.5 min (130 atoms, 4 k-points) on 16 vCPUs, summing to 50 min.", "PBEsol+U single point (26 atoms, 18 k-points, spin-polarised): 6 s on 16 vCPUs (AMD EPYC).", "PBEsol+U relaxation, 2 runs (26 atoms, spin-polarised): 22 s (18 k-points, 7 steps) and 31 s (72 k-points, 2 steps) on 16 vCPUs.", "PBEsol+U single point with band energies, 3 runs (26 atoms, 72 k-points, spin-polarised): from 37 s (bands at 38 k-points) to 1.9 min (bands at 70 k-points) on 16 vCPUs, summing to 3.3 min.", "PBEsol+U DFPT permittivity and Born charges with their ground state (26 atoms, 16 k-points, further k-points of its own for the field's response, spin-polarised): 3.4 min on 16 vCPUs (Intel Xeon).", "phono3py and FourPhonon, phonon Boltzmann transport with three-phonon scattering and randomly sampled four-phonon processes, after a fit of force constants to given forces (13 atoms, 810 three-phonon q-points): 9.7 min on 16 vCPUs (AMD EPYC).", "Together these used 18 vCPU-hours."]}}